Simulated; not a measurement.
{"formula": "La8O3N4", "space_group": "C2/m", "property": "orbital make-up of the electronic states", "method": {"name": "r²SCAN, with Löwdin's projections of the states", "program": "our DFT code", "known_error": "In our tests on 61 crystals, our DFT code and VASP agreed within 0.05 eV on a centre and 1 point on a share nine times in ten, but another choice of orbitals often changes a share by 10 to 60% of itself, and typically moves a centre by 0.1 eV, or by 0.3 for an early metal's d and 0.7 for a metal's p."}, "notes": ["Our DFT code projects the states on free atoms' orbitals, made orthogonal by Löwdin's method, and our own script averages over energy, so counts and shares are approximate.", "A shell's centre is the mean energy of the middle 80% of its filled states, over all its element's atoms, and its marks are the means around their 10% and 90% points. Its count includes its share of the bonds, so a formally empty shell has one too.", "What a shell has below the lowest energy that is counted, as in the 2s bands of N, O and F, is left out, so its count can be short.", "Energies are from the Fermi level, and states are counted down to −12 eV. A shell may have gaps between its marks, so its centre is a mean and needn't be a level. Weight in a distant band can pull a mark far out, and the centre too.", "Densities of states are of both spins, and are converged to about 5%, except beside narrow peaks and in dips. Those at the Fermi level are averaged over about 0.1 eV, so beside a steep edge they take in its tail.", "The rest of the states lies in shells that aren't named, such as most elements' outer s, or in no orbital, as between the atoms. Most metals' empty p shells aren't projected on, so their neighbours' counts and shares take in part of that weight.", "The d shell of La is wide enough to take in part of the neighbours' states, so its weight in the filled states and at the Fermi level can be too high.", "The f shell of La is empty in the free atom, so its count is mixed in from other states, and its weight in the filled states and at the Fermi level depends much on the projection."], "caution": "The crystal's structure or ground state is in some doubt; see the notes after the results.", "structure": {"cell": {"a": 10.422, "b": 10.47, "c": 7.384, "beta": 134.68}, "sites": [["La", "4g", 0, 0.2517, 0], ["La", "4h", 0, 0.2573, 0.5], ["La", "4i", 0.2562, 0, 0.5029], ["La", "4i", 0.2625, 0, 0.02], ["O", "2a", 0, 0, 0], ["O", "4e", 0.25, 0.25, 0], ["N", "2b", 0, 0.5, 0], ["N", "2d", 0, 0.5, 0.5], ["N", "4f", 0.25, 0.25, 0.5]], "relaxed_in": "r²SCAN", "starting_structure": "a calculated one from the Alexandria database"}, "values": {"filled_shells": {"La 5d": {"electrons_per_atom": 1.6, "centre_eV": -2.54, "lower_mark_eV": -5.1, "upper_mark_eV": -0.3}, "La 4f": {"electrons_per_atom": 0.2, "centre_eV": -2.57, "lower_mark_eV": -4.8, "upper_mark_eV": -0.3}, "O 2p": {"electrons_per_atom": 4.8, "centre_eV": -4.86, "lower_mark_eV": -5.5, "upper_mark_eV": -4.1}, "N 2p": {"electrons_per_atom": 3.9, "centre_eV": -2.94, "lower_mark_eV": -3.7, "upper_mark_eV": -1.9}}, "states_at_the_fermi_level_per_eV_per_atom": 0.36, "mean_states_per_eV_per_atom_in_ranges_from_the_fermi_level": {"−1.5 to 0 eV": 0.26, "−0.3 to 0 eV": 0.39, "0 to 0.3 eV": 0.37, "0 to 1.5 eV": 0.56}, "shares_at_the_fermi_level_percent": {"La 5d": 77, "La 4f": 11, "N 2p": 4, "O 2p": 2, "the rest": 7}, "states_at_the_fermi_level_per_eV_per_atom_of_its_element": {"La 5d": 0.52, "La 4f": 0.075, "O 2p": 0.03, "N 2p": 0.051}}, "ground_state": {"method": "r²SCAN", "program": "our DFT code", "energy_above_hull_meV_per_atom": 48, "magnetic_order": "ferromagnetic", "kind_of_order_is_decided_in_this_method": false}, "notes_on_the_results": {"notes": ["Within 1.5 eV of the Fermi level the density of states, per eV and atom and averaged over about 0.1 eV, is highest (0.76) at the upper end of that range. Within 1.5 eV of the Fermi level it is lowest (0.076) at the lower end of that range.", "The remaining notes are on the crystal's structure and ground state.", "The magnetic order is undecided, since a rougher run with opposed spins, which are slight within the atomic spheres, ended near or below parallel spins and wasn't followed up. DFT often gives a metal weak moments that the real one lacks, so this one's may not be real."]}, "run_times": {"this_property": ["Our DFT code, r²SCAN single point with density of states, 2 runs (15 atoms, 1,573-point k-mesh for the density of states, spin-polarised): 5.5 min (810 k-points) and 8.3 min (252 k-points) on 16 vCPUs (AMD EPYC)."]}}